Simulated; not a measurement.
{"formula": "Rb3CmF8", "space_group": "I4/mmm", "property": "relaxed structure and formation energy", "method": {"name": "r²SCAN", "program": "dft", "known_error": "On compounds of Pa to Cm in our tests, with or without rVV10, it missed over 50 measured formation enthalpies by 0.07 to 0.08 eV per atom and 147 volumes by 2.2% on average."}, "notes": ["DFT took every step of the relaxation. No distortion of lower symmetry was looked for, except any that an order of spins or orbitals brings, so the crystal may be unstable against one.", "The values with spin–orbit coupling rest on a further run, with no atom moved and the spins started along c. All the others leave it out. With Pa to Cm we haven't tested the coupling's effect on the formation energy against measurement, and it can differ much between functionals and between programs.", "The hull is built from a list of measured and predicted phases of these elements, in the same method. Most of those were relaxed by a learned potential and then loosely by DFT, which in a few left the potential's cell as it was.", "In our tests the cohesive energies of Th to Cm missed by up to 1 eV per atom.", "The density takes Cm's mass number as 247.", "A label such as Rb1 counts that element's sites, in the structure's order.", "The formation energy is relative to bcc Rb, antiferromagnetic distorted double hcp Cm and F₂ molecules.", "Our list of phases has no other structure of this formula, so none was compared.", "Nearly all the compounds of Cm from which the hull is built are copies of like elements' compounds, so a missing competing phase is likelier than usual.", "A partly filled 5f shell has several states in r²SCAN, and a calculation can end in one that is up to 0.1 eV per atom above the lowest, with another gap and another ranking of the magnetic orders.", "The moments on curium are the spins alone, without the orbital moment, which opposes the spin and is usually as large or larger. The real moments on curium, and their order, may be quite different, or they may vanish.", "Curium has no stable isotope, so this crystal is radioactive.", "r²SCAN can choose the wrong magnetic order, or give one to a crystal that really has none."], "caution": "Some of these results are doubtful; see the notes after them.", "structure": {"cell": {"a": 6.138, "c": 12.188}, "sites": [["Rb", "2a", 0, 0, 0], ["Rb", "4d", 0, 0.5, 0.25], ["Cm", "2b", 0, 0, 0.5], ["F", "16m", 0.206, 0.206, 0.3948]], "relaxed_in": "r²SCAN", "before_relaxation": {"source": "a guess, made by putting other elements into another crystal's structure, with its cell estimated from like compounds, by learned potentials and a fit to DFT's volumes", "space_group": "I4/mmm", "cell": {"a": 6.173, "c": 12.139}, "sites": [["Rb", "2a", 0, 0, 0], ["Rb", "4d", 0, 0.5, 0.25], ["Cm", "2b", 0, 0, 0.5], ["F", "16m", 0.2069, 0.2069, 0.395]]}}, "values": {"formation_energy_eV_per_atom": -3.013, "energy_above_hull_meV_per_atom": 2, "cohesive_energy_eV_per_atom": 4.1, "band_gap_eV": 0.17, "gap_is_direct": false, "least_direct_gap_eV": 0.2, "density_g_per_cm3": 4.74, "volume_Å3_per_atom": 19.13, "magnetic_order": "ferromagnetic", "kind_of_order_is_decided_in_this_method": false, "net_moment_μB_per_formula_unit": 5.0, "formation_energy_with_spin_orbit_eV_per_atom": -3.051, "band_gap_with_spin_orbit_eV": 0.22, "dimensions_of_bonding": 3, "is_polar": false, "nearest_neighbours_Å": {"Cm–F": 2.2, "Rb–F": 2.82}, "neighbours": {"Rb1": "8 F at 2.86 Å [distorted RbF₈ cube]", "Rb2": "8 F at 2.82 Å [distorted RbF₈ cube]", "Cm": "8 F at 2.20 Å [CmF₈ cube]", "F": "1 Cm at 2.20 Å and 3 Rb (2 at 2.82 and 1 at 2.86 Å)"}, "lowest_mixture_of_other_formulas": [{"formula": "Rb2CmF6", "space_group": "C2/c", "share_of_atoms": 0.75, "formation_energy_eV_per_atom": -3.341, "structure_is_by_analogy": true}, {"formula": "RbF2", "space_group": "I4/mmm", "share_of_atoms": 0.25, "formation_energy_eV_per_atom": -2.038, "structure_is_from": "Alexandria"}], "energy_above_that_mixture_meV_per_atom": 2}, "notes_on_the_results": {"notes": ["The relaxed crystal is itself among the listed phases, one built by analogy with a form of Rb₃PuF₈.", "The magnetic order is undecided, since the lowest states are too close to rank with confidence.", "A distortion to a lower symmetry strains the crystal by up to 0.5% and shifts atoms by up to 0.03 Å, which is averaged out in the structure that is given. Before that averaging, Cm has 8 F (4 at 2.18 and 4 at 2.22 Å).", "The band gap is indirect, from the zone-boundary point k = (0, 0, 1) to a point near k = (0.3, 0.3, 0). Both edges of the gap belong to the majority spin. The least direct gap within one spin lies at a point near k = (0.31, 0.31, 0). r²SCAN puts the filled 5f levels of curium too high and the empty ones too low, so the real gap may be much wider than r²SCAN's, as it was by 1.5 to 2 eV in our tests of three dioxides. Here k is in the reciprocal axes of the conventional cell.", "Spin–orbit coupling changes the gap by at most a third, and on average narrows the direct gaps by under a third of the least one, so the bands are taken not to be inverted by it."]}, "run_times": {"relaxation_and_ground_state": ["r²SCAN single point, 8 runs (12 atoms, spin-polarised): from 10 s (75 k-points, light settings) to 20 s (96 k-points, light settings) on 4 vCPUs (AMD EPYC), summing to 2.0 min.", "r²SCAN single point, 18 runs (spin-polarised): from 13 s (24 atoms, 48 k-points, light settings) to 2.3 min (24 atoms, 64 k-points, light settings) on 16 vCPUs (Intel Xeon), summing to 13 min.", "r²SCAN relaxation, 4 runs (spin-polarised): from 22 s (12 atoms, 180 k-points, 2 steps) to 67 s (12 atoms, 75 k-points, 9 steps) on 16 vCPUs, summing to 3.4 min.", "r²SCAN single point with band energies, 2 runs (12 atoms, 180 k-points, spin-polarised): 33 s (bands at 13 k-points) and 42 s (bands at 117 k-points) on 16 vCPUs (Intel Xeon).", "r²SCAN single point with band energies (12 atoms, 4×4×4 k-mesh, bands at 13 k-points, spin-polarised): 26 s on 4 vCPUs (AMD EPYC).", "r²SCAN+SOC single point with band energies, 2 runs (12 atoms, 4×4×4 k-mesh): 66 s (bands at 13 k-points) and 3.3 min (with a search for the band edges over many further k-points) on 16 vCPUs (Intel Xeon).", "Together these used 6.1 vCPU-hours."]}}